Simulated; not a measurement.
{"formula": "CrFe", "space_group": "P4/nmm", "property": "optical response and colour of a metal", "method": {"name": "r²SCAN", "program": "dft", "known_error": "In our tests on 21 metals, its reflectance near 633 nm missed the measured one by 4 percentage points in the median, but by 19 to 28 in copper, TiN and AuAl₂, and in an earlier test by 38 in VN."}, "notes": ["The spectrum is that of independent particles, without local fields or spin–orbit coupling. The free electrons' damping isn't calculated, but taken as 0.1 eV. The transitions between bands are smeared by 0.1 eV, and their lifetimes, which would smooth peaks and dips, are left out.", "A reflectance is a flat surface's at normal incidence, and the colour is that of its mirror reflection in daylight. They and ε are means over polarisations. The film is free-standing and has that mean ε, and the sunlight is AM1.5G. The sphere is far smaller than the wavelength, and a value for a range is a mean over photon energy. The dip is the lowest clear local minimum from 390 to 750 nm, and its place is only rough.", "These are the figures of the magnetic order that is given, and can change much with that order. The plasma energy and colour can be far off if the moments are false.", "The lowest plasmon is taken as the first energy at which ε₁ rises through zero with an ε₂ under 2, or under 5 if that zero is sharp. The strongest peak of energy loss can lie far higher. Over 8 eV ε₁ often grazes zero, so the plasmon can be many eV wide, and another zero could have counted. Its energy hasn't been tested against measurement.", "The remaining notes are on the crystal's structure and ground state.", "r²SCAN puts the magnetic metals Cr, Fe and Co too low in energy beside many of their compounds, so one that has been made can seem unstable, most of all where that element is among its competing phases.", "r²SCAN can give a metal moments that are too large, or that the real one lacks, and can choose the wrong order."], "values": {"unscreened_plasma_energy_of_free_electrons_eV": 3.15, "least_unscreened_plasma_energy_over_polarisations_eV": 0.64, "polarisation_of_plasmon_and_onset": "across c", "lowest_plasmon_eV": 15.71, "interband_onset_eV": null, "reflectance_percent": {"450 nm": 57, "550 nm": 56, "633 nm": 58, "650 nm": 57}, "permittivity_at_633_nm": {"ε1": 9.6, "ε2": 33}, "dip_in_reflectance": {"wavelength_nm": 500, "reflectance_percent": 55}, "interband_ε2": {"0.5 eV": 21, "0.75 eV": 25, "1 eV": 27, "1.25 eV": 25, "1.5 eV": 32, "2 eV": 32, "3 eV": 26, "5 eV": 8.3}, "colour_CIELAB": {"L*": 80, "a*": 2, "b*": 0, "C*": 2}, "sunlight_absorbed_by_an_opaque_piece_percent": 43, "daylight_through_a_10_nm_film_percent": 15, "width_of_hyperbolic_range_eV": 0.15, "absorption_of_a_small_sphere_in_water_um2_per_um3": {"400 to 700 nm": 8.8, "700 to 1350 nm": 3.1}, "mean_interband_ε2_from_800_to_2500_nm": 26}, "structure": {"origin_choice": 2, "cell": {"a": 2.922, "c": 5.789}, "sites": [["Cr", "2c", 0.25, 0.25, 0.1263], ["Fe", "2c", 0.25, 0.25, 0.6164]], "relaxed_in": "r²SCAN", "starting_structure": "a calculated one from the Alexandria database"}, "ground_state": {"method": "r²SCAN", "program": "dft", "energy_above_hull_meV_per_atom": 152, "magnetic_order": "antiferromagnetic"}, "notes_on_the_results": {"notes": ["The free electrons' plasma energy is 3.15 eV (3.8 across c and 0.6 along c). The plasmon is given for light polarised across c, where the crystal conducts best. That polarisation's ε₁ first rises through zero at 0.69 eV, but with an ε₂ of 30 that is too damped to count as a plasmon. The lowest zero that is sharp, or has little loss, is the plasmon at 15.71 eV.", "Up to 8 eV, the mean ε₂ of the transitions between bands has local peaks of 38 at 1.6 eV and 4.2 at 7.4 eV. For light polarised across c, the ε₂ of the transitions between bands is already over 1 at 0.3 eV, the lowest energy that is looked at, so no onset is given. A clear window, in which it stays under 1 just above the plasmon, is looked for only where the plasmon lies under 5 eV.", "At 633 nm, depending on the polarisation, it reflects 56% across c and 61% along c, a contrast of 5 points.", "The absorption of a small sphere of it in water has no strong, clear peak between 0.5 and 5 eV, but rises to 52 μm² per μm³ by 5 eV. The sphere's plasmon needs ε₁ near −3.5 and a small ε₂.", "From 0.3 eV, the lowest energy that is looked at, to 0.45 eV the crystal is hyperbolic: ε₁ is negative for one polarisation and positive for another, and in both larger in size than ε₂. The loss matters least at 0.30 eV, where ε is −124 + 100i across c and 42 + 8.1i along c. Its upper end is set by the negative ε₁, and just beyond it ε is −43 + 44i across c.", "The remaining notes are on the crystal's structure and ground state.", "The crystal's relaxation began in space group P2_1/m with 4 atoms in the primitive cell, and ended within 0.03 Å of the higher symmetry of space group P4/nmm."]}, "run_times": {"this_property": ["r²SCAN single point with independent-particle optics (8 atoms, 864 k-points, 432-point k-mesh for the optics, 135 bands, k·p interpolation between the k-points, spin-polarised): 40 s on 16 vCPUs (AMD EPYC)."]}}